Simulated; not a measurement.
{"material": "amorphous SiO₂/largely crystalline HfO₂ with an oxide layer of 75% Sc and 25% Ag", "family": "dipole layers between amorphous silica and largely crystalline hafnia", "design": {"dopant": "Sc", "codopant": "Ag", "share": 25}, "added_cations_1e14_per_cm2": {"Ag": 1.81, "Sc": 5.44}, "method": "Learned potentials made this structure. NEP89 quenched the two films, and PET-MAD relaxed them, and then, with every mass set to 25 u, melted the middle of the stack at 5000 K, held it at 3200 K for 4.5 ps, cooled it to 1400 K in 9 ps and then to 100 K, and relaxed it. r²SCAN at 500 eV (PAW, Γ point, dipole correction) then relaxed it for up to 12 steps, towards 0.12 eV/Å. Atoms tagged 0 stayed where the potentials put them, and those tagged 2 moved as one body. The undoped stacks' and crystalline oxides' values were calculated beforehand in the DFT code, with the same PAW files. A threshold shift is the vacuum step of a blank, which is the same stack with a layer of HfO₂, less this stack's.", "check_against_measurements": "This method missed its check: for six elements, differences between mean shifts were 0.32 V off, where 0.25 was allowed and predicting no change gives 0.44. That supports a large change's direction, and not its size. The other quantities are unchecked. No measured shift was compared for Ag. Measured with Sc alone, in other stacks: −0.05 V for a whole film of its oxide, with fixed charge taken out (Adachi et al., ECS Transactions 11(4), 157, 2007).", "limits": "There is no silicon channel, gate metal or fixed charge, and the layer was put at the interface by hand. The potentials have no explicit long-range electrostatics. PET-MAD's energies favour large dipoles more than r²SCAN's do, so it probably exaggerates differences between layers. The slab's free faces can set its gap. The melt's height is fixed by an assumed volume for each oxide, which the added thickness mostly repeats.", "note": "This is one small glass. Its step scatters from glass to glass by 0.6 to 1.2 V, depending on the layer, so only the mean of many is a prediction. A state's shares are as the DFT code divides it among the atoms, and another division would give other shares.", "zero_of_the_shifts": "The blank only adds HfO₂ to HfO₂, which should shift nothing, yet its vacuum step lies 0.26 ± 0.05 V from that of the stack with no layer, for an unknown cause. So the zero of these shifts is unsure by about that much, and those from the blank were mostly more negative than the measured ones.", "threshold_shift_of_all_cells_V": {"mean": -0.388, "standard_error": 0.074, "cells": 125, "mean_from_the_stack_with_no_layer": -0.122}, "r2SCAN": {"vacuum_step_hafnia_less_silica_eV": -2.296, "slab_gap_eV": 2.82, "highest_filled_state_shares": {"O": 0.36, "Si": 0.01, "Hf": 0.02, "Sc": 0.01, "Ag": 0.6}, "lowest_empty_state_shares": {"O": 0.4, "Si": 0.0, "Hf": 0.59, "Sc": 0.0, "Ag": 0.0}, "threshold_shift_V": 0.467, "largest_force_left_eV_per_angstrom": 0.094, "dopants": {"Ag": {"effective_coordination_number": 3.78, "oxygen_bond_angstrom": 2.338, "share_of_its_oxygens_on_Si": 0.57, "share_of_its_oxygens_on_Hf": 0.29}, "Sc": {"effective_coordination_number": 4.76, "oxygen_bond_angstrom": 2.063, "share_of_its_oxygens_on_Si": 0.46, "share_of_its_oxygens_on_Hf": 0.62}}, "Si_O_Si_bridges": 40, "oxygens_on_one_Si": 16, "O_O_bonds": 0}, "structure_from_the_learned_potentials": {"cell_angstrom": [10.5, 10.5, 29.0], "elements": "O O Si O O Si O O O O Si Si O Si O O Si Si Si O Si O O O Si Si O O O O Si Si O O O O Si O O O O O Si O Si Si O Si O O O O Si O O O O O O O O Si O Si Si Si O O Si O O O O O Hf O O O O O O Hf Hf Hf Hf O Hf Hf O O O O O O O Hf O Hf O O O O O O Hf O Hf Hf O O Hf O Hf O O O O O Hf Hf Hf O O Hf O O O Hf O O O Hf Hf O O Hf O O O O Hf Hf O O O O Sc O Sc O O O Sc O Sc O Ag Sc Sc O Ag O", "tags": "100111001101111001110010100101000110100000010100001100010110011111110101211221212111122111112222212112211222112221221111111122221112212212112222111111111111111111", "positions_angstrom": [[10.299, 5.232, 11.123], [4.109, 6.675, 7.538], [1.584, 4.051, 8.062], [9.694, 0.542, 11.32], [7.653, 5.373, 10.947], [1.32, 4.624, 11.178], [2.352, 7.379, 5.785], [8.678, 5.124, 7.679], [3.284, 2.329, 10.049], [8.852, 3.422, 9.756], [1.629, 8.667, 6.506], [7.938, 8.478, 13.628], [1.596, 8.173, 12.719], [1.68, 8.844, 9.704], [4.011, 7.476, 12.955], [1.655, 8.47, 8.132], [7.398, 9.168, 8.595], [2.681, 7.24, 11.988], [3.831, 0.666, 16.164], [6.001, 5.846, 14.136], [3.836, 0.393, 6.364], [2.869, 3.189, 7.594], [5.293, 5.958, 11.501], [0.127, 3.354, 7.898], [5.512, 6.772, 12.901], [7.943, 5.652, 6.315], [7.91, 9.407, 5.495], [0.158, 8.844, 10.279], [6.96, 10.434, 7.675], [2.66, 7.76, 10.448], [5.672, 6.67, 7.958], [6.789, 10.482, 6.054], [5.194, 10.15, 5.814], [2.42, 10.288, 9.895], [3.343, 9.737, 15.47], [5.534, 3.272, 6.72], [9.344, 9.527, 10.998], [0.074, 8.82, 6.018], [6.182, 8.06, 8.654], [6.534, 6.389, 6.627], [7.602, 4.289, 5.442], [2.514, 9.981, 6.112], [3.943, 3.288, 6.364], [4.968, 0.8, 10.542], [9.007, 8.393, 6.221], [4.867, 6.487, 18.619], [3.984, 0.674, 7.969], [2.973, 6.073, 6.532], [8.116, 2.613, 7.345], [3.692, 1.853, 5.61], [1.331, 3.277, 12.1], [1.755, 4.434, 9.642], [9.042, 3.619, 8.193], [3.614, 4.779, 5.71], [7.008, 1.477, 5.409], [6.566, 8.009, 12.904], [8.846, 6.849, 5.668], [2.274, 5.67, 11.99], [8.847, 3.387, 12.298], [8.65, 8.45, 7.819], [5.913, 5.393, 8.926], [3.627, 0.806, 9.539], [8.471, 7.39, 14.763], [8.917, 4.386, 11.064], [4.621, 2.378, 11.04], [6.135, 5.024, 10.487], [8.976, 8.769, 12.418], [5.758, 3.457, 10.597], [7.038, 2.917, 6.179], [8.001, 9.469, 10.053], [1.665, 5.462, 7.284], [4.24, 2.663, 12.553], [0.343, 5.969, 23.584], [8.896, 1.315, 19.097], [10.084, 7.756, 16.126], [7.983, 7.71, 21.575], [5.262, 0.715, 21.77], [7.367, 4.24, 16.236], [8.027, 2.458, 23.53], [0.066, 0.966, 16.885], [0.337, 2.469, 23.589], [2.88, 0.848, 19.42], [2.134, 7.989, 19.471], [7.99, 7.661, 19.362], [7.985, 2.915, 17.541], [0.336, 9.472, 23.591], [6.735, 4.21, 23.157], [6.77, 9.745, 16.611], [1.334, 9.933, 19.336], [3.972, 1.818, 15.08], [3.584, 7.504, 18.132], [8.471, 6.832, 17.538], [7.983, 4.207, 21.572], [8.027, 9.455, 23.536], [5.262, 4.215, 21.767], [1.485, 7.72, 23.162], [0.012, 0.717, 21.773], [10.062, 10.269, 18.484], [2.733, 7.726, 21.575], [3.95, 2.511, 19.944], [6.605, 2.497, 18.901], [7.983, 0.706, 21.577], [5.262, 7.718, 21.769], [1.492, 2.437, 19.238], [7.09, 0.813, 19.706], [0.01, 7.719, 21.775], [4.147, 2.465, 22.056], [6.733, 7.71, 23.16], [6.89, 9.65, 18.672], [0.467, 7.838, 18.13], [1.483, 0.72, 23.165], [8.032, 5.954, 23.53], [9.398, 2.464, 22.059], [9.605, 1.989, 14.282], [5.586, 2.463, 23.584], [2.778, 9.471, 23.535], [9.793, 3.721, 17.943], [9.131, 9.286, 19.983], [10.373, 5.645, 18.323], [1.745, 9.39, 14.199], [2.609, 4.161, 19.504], [5.192, 0.336, 16.946], [5.862, 8.099, 16.061], [9.282, 0.503, 15.359], [2.734, 4.218, 21.571], [2.784, 5.97, 23.525], [2.781, 2.473, 23.533], [9.4, 5.964, 22.058], [3.749, 9.54, 19.943], [6.126, 7.158, 19.332], [1.448, 5.963, 19.694], [9.396, 9.466, 22.062], [6.732, 0.71, 23.162], [2.8, 1.152, 17.363], [5.59, 5.963, 23.581], [4.15, 5.966, 22.053], [9.18, 6.098, 19.918], [0.012, 4.214, 21.773], [1.904, 4.569, 17.622], [1.65, 7.676, 15.56], [1.488, 4.217, 23.16], [4.146, 9.467, 22.06], [5.585, 9.463, 23.588], [2.733, 0.724, 21.578], [10.381, 9.387, 14.827], [1.604, 3.322, 15.241], [6.918, 6.212, 15.997], [7.656, 9.833, 14.583], [10.31, 1.94, 12.455], [8.948, 9.364, 17.022], [10.422, 5.799, 16.259], [3.544, 5.808, 15.24], [1.771, 5.258, 15.613], [5.309, 5.808, 17.252], [2.61, 2.417, 13.664], [4.121, 5.61, 19.787], [7.957, 3.815, 14.204], [1.145, 2.653, 17.126], [3.833, 7.525, 16.0], [1.553, 0.744, 13.445], [4.976, 3.885, 14.84], [7.746, 1.23, 16.496]]}, "structure_after_r2SCAN": {"cell_angstrom": [10.5, 10.5, 29.0], "elements": "O O Si O O Si O O O O Si Si O Si O O Si Si Si O Si O O O Si Si O O O O Si Si O O O O Si O O O O O Si O Si Si O Si O O O O Si O O O O O O O O Si O Si Si Si O O Si O O O O O Hf O O O O O O Hf Hf Hf Hf O Hf Hf O O O O O O O Hf O Hf O O O O O O Hf O Hf Hf O O Hf O Hf O O O O O Hf Hf Hf O O Hf O O O Hf O O O Hf Hf O O Hf O O O O Hf Hf O O O O Sc O Sc O O O Sc O Sc O Ag Sc Sc O Ag O", "tags": "100111001101111001110010100101000110100000010100001100010110011111110101211221212111122111112222212112211222112221221111111122221112212212112222111111111111111111", "positions_angstrom": [[10.201, 5.236, 11.088], [4.109, 6.675, 7.538], [1.584, 4.051, 8.062], [9.566, 0.463, 11.494], [7.53, 5.36, 10.992], [1.207, 4.596, 11.155], [2.352, 7.379, 5.785], [8.678, 5.124, 7.679], [3.233, 2.296, 10.043], [8.798, 3.428, 9.757], [1.629, 8.667, 6.506], [7.688, 8.371, 13.512], [1.382, 8.138, 12.685], [1.613, 8.849, 9.695], [3.807, 7.426, 12.956], [1.655, 8.47, 8.132], [7.398, 9.168, 8.595], [2.489, 7.206, 11.985], [3.466, 0.549, 16.139], [5.719, 5.767, 14.083], [3.836, 0.393, 6.364], [2.869, 3.189, 7.594], [5.086, 5.881, 11.441], [0.127, 3.354, 7.898], [5.28, 6.689, 12.836], [7.943, 5.652, 6.315], [7.91, 9.407, 5.495], [0.085, 8.881, 10.263], [6.96, 10.434, 7.675], [2.534, 7.731, 10.457], [5.672, 6.67, 7.958], [6.789, 10.482, 6.054], [5.194, 10.15, 5.814], [2.381, 10.273, 9.896], [2.991, 9.636, 15.412], [5.534, 3.272, 6.72], [9.256, 9.477, 11.027], [0.074, 8.82, 6.018], [6.182, 8.06, 8.654], [6.534, 6.389, 6.627], [7.602, 4.289, 5.442], [2.514, 9.981, 6.112], [3.943, 3.288, 6.364], [4.921, 0.764, 10.546], [9.007, 8.393, 6.221], [4.354, 6.33, 18.518], [3.984, 0.674, 7.969], [2.973, 6.073, 6.532], [8.116, 2.613, 7.345], [3.692, 1.853, 5.61], [1.195, 3.237, 12.055], [1.724, 4.432, 9.646], [9.042, 3.619, 8.193], [3.614, 4.779, 5.71], [7.008, 1.477, 5.409], [6.357, 7.892, 12.744], [8.846, 6.849, 5.668], [2.118, 5.636, 12.014], [8.747, 3.426, 12.318], [8.65, 8.45, 7.819], [5.913, 5.393, 8.926], [3.597, 0.778, 9.531], [8.159, 7.289, 14.671], [8.815, 4.397, 11.059], [4.562, 2.332, 11.04], [6.032, 4.99, 10.479], [8.816, 8.625, 12.374], [5.693, 3.416, 10.597], [7.038, 2.917, 6.179], [7.948, 9.495, 10.057], [1.665, 5.462, 7.284], [4.156, 2.591, 12.556], [-0.266, 5.808, 23.491], [8.35, 1.154, 19.023], [9.742, 7.664, 16.015], [7.374, 7.549, 21.482], [4.654, 0.554, 21.677], [6.92, 4.102, 16.182], [7.418, 2.297, 23.436], [-0.434, 0.858, 16.871], [-0.272, 2.308, 23.496], [2.339, 0.691, 19.314], [1.625, 7.822, 19.344], [7.439, 7.506, 19.278], [7.496, 2.75, 17.474], [-0.273, 9.31, 23.497], [6.126, 4.048, 23.064], [6.359, 9.619, 16.472], [0.815, 9.778, 19.254], [3.696, 1.714, 15.087], [3.085, 7.337, 18.005], [8.007, 6.69, 17.471], [7.374, 4.046, 21.478], [7.418, 9.294, 23.442], [4.653, 4.053, 21.674], [0.876, 7.559, 23.068], [-0.596, 0.556, 21.68], [9.541, 10.113, 18.408], [2.124, 7.565, 21.481], [3.394, 2.352, 19.866], [6.081, 2.314, 18.796], [7.374, 0.545, 21.484], [4.653, 7.557, 21.676], [0.969, 2.274, 19.108], [6.532, 0.621, 19.578], [-0.599, 7.558, 21.681], [3.538, 2.304, 21.963], [6.124, 7.549, 23.066], [6.464, 9.45, 18.531], [-0.019, 7.729, 18.03], [0.874, 0.558, 23.071], [7.423, 5.793, 23.437], [8.789, 2.303, 21.965], [9.333, 1.936, 14.315], [4.977, 2.302, 23.491], [2.17, 9.31, 23.441], [9.297, 3.592, 17.842], [8.59, 9.129, 19.9], [9.814, 5.512, 18.217], [1.408, 9.369, 14.147], [2.062, 3.999, 19.397], [4.78, 0.175, 16.979], [5.473, 7.968, 15.956], [8.866, 0.411, 15.267], [2.125, 4.056, 21.478], [2.175, 5.808, 23.432], [2.172, 2.312, 23.439], [8.791, 5.802, 21.964], [3.216, 9.379, 19.849], [5.569, 7.031, 19.278], [0.9, 5.812, 19.574], [8.787, 9.305, 21.968], [6.123, 0.548, 23.068], [2.34, 1.006, 17.258], [4.981, 5.802, 23.488], [3.542, 5.805, 21.959], [8.624, 5.936, 19.833], [-0.597, 4.053, 21.68], [1.451, 4.404, 17.512], [1.277, 7.584, 15.483], [0.879, 4.056, 23.066], [3.537, 9.306, 21.966], [4.976, 9.302, 23.494], [2.124, 0.562, 21.484], [10.056, 9.354, 14.78], [1.279, 3.206, 15.13], [6.542, 6.105, 15.943], [7.312, 9.714, 14.443], [10.152, 1.944, 12.52], [8.504, 9.238, 16.889], [10.0, 5.694, 16.161], [3.145, 5.669, 15.146], [1.365, 5.135, 15.527], [4.882, 5.673, 17.174], [2.469, 2.375, 13.604], [3.578, 5.455, 19.675], [7.7, 3.799, 14.161], [0.693, 2.511, 16.964], [3.445, 7.397, 15.86], [1.347, 0.734, 13.427], [4.706, 3.786, 14.917], [7.283, 1.117, 16.359]]}, "run_times": ["melt and quench of 2 cells with the learned potential PET-MAD, 64 runs (162 atoms): 1,986 to 4,595 s each on 4 vCPUs (AMD EPYC, Intel Xeon).", "r²SCAN relaxation, 125 runs (162 atoms): 136 to 668 s each on 16 vCPUs (AMD EPYC, Intel Xeon).", "HSE06 single point, 4 runs (162 atoms): 524 to 683 s each on 16 vCPUs (AMD EPYC)."]}